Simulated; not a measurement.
{"step": "MoBr4* + SiH3* → MoBr3* + SiH3Br*", "face": "tetragonal MoSi₂(112)", "about": "Part of a network of reactions for the thermal atomic layer deposition of MoSi2 on itself. The slab was cut from the crystal at rev-vdW-DF2's lattice (a = 3.215, c = 7.867 Å), and is 8.3 Å thick, with its lowest 57% of atoms held and Si outermost. In rev-vdW-DF2 it had the lowest surface energy of 19 endings of 9 low-index faces that aren't polar, each in its smallest cell, at chemical potentials midway between those of the film's equilibria with its two neighbouring solids. In rev-vdW-DF2's tests of this slab with Cl, CO and an adatom, a finer k-mesh than the energies' moved an energy of adsorption by up to 0.02 eV (1.8%), a wider cell (where the site was the same) by 0.03 eV (2.3%), and more held layers by 0.09 eV (7.4%), where the percentages are of those energies' mean size. Its outer atoms shift off their symmetric places, in patterns that lie within 0.02 eV a cell of one another. The film is taken to be this form of the crystal, though it may grow in another, or be amorphous.", "method": "Plane-wave PAW DFT in our DFT code. rev-vdW-DF2 made the structures and vibrations, from starts that learned potentials proposed, and r²SCAN+rVV10, optB88-vdW and RPBE are single points on those structures. optB88-vdW is close kin to rev-vdW-DF2, so their agreement shows little, and RPBE has no dispersion, so it binds large fragments too weakly. A star marks what is adsorbed. Each fragment is alone in its cell on a clean face, where a film that grows is crowded and rough. Energies are electronic, with no zero-point energy unless they say so. The slab is Mo24Si60, with its lowest 48 atoms held, in a cell of 1.24 nm² by 25 Å, with a dipole correction. Its k-mesh is 2×2 shifted for structures and 3×3 for energies, which are extrapolated from a Gaussian smearing of 0.2 eV. Each energy had a search for lower electronic states. rev-vdW-DF2's also tested for a magnet, and the other methods have spin only where it found one. Wavenumbers are with the slab held still, so by the reduced mass the stretch of a bond to one of its atoms is too low, by up to about half where that atom is much the lighter. Reactants and products are each at their lowest found, and apart, from runs that aren't among those timed here. For a metal complex that any cycle doses, a whole silane, H2, O2, O3 and N2O, that is only among the forms in which it lands from the gas. Atoms count as bonded within 1.22 times the sum of their covalent radii plus 0.1 Å, and hollows of different stacking aren't told apart.", "search": "The learned potential PET-MAD began 18 scans and 40 guesses with the bonds half made, and refined the lowest, which it also tried at 24 other places. Another learned potential climbed from 32 copies of the lowest tops. DFT tried 1 of the lowest paths, and a lower one may exist. Moves between sites and conformers are taken to be faster than the step. One calculator jumped between all these structures, which is the likely cause of any warning on its trajectory's energy.", "known_errors": ["Against 15 barriers of small molecules on Ru, Rh, Ir and NiAl, derived from measurements (three are those of functionals that match molecular beams, one of them RPBE), the mean absolute error was 0.41 eV (46% of the mean size) in rev-vdW-DF2, 0.50 (55%) in r²SCAN+rVV10, 0.35 (39%) in optB88-vdW and 0.16 (18%) in RPBE. On average rev-vdW-DF2 put the 7 from the gas 0.56 eV (77%) too low, the 5 splittings on the surface 0.29 eV (31%) too low and the 3 recombinations 0.28 eV (22%) too high. In rev-vdW-DF2, 29 differences between them of over 0.2 eV (0.87 on average) were 58% off, and 86% had the right sign. So rev-vdW-DF2 missed our pass mark (0.2 eV and 25%, with differences under 50% off and 85% right in sign). RPBE met it. Trends between faces are barely tested. No measured case had a halogen, a precursor or a large ligand, or was on Mo or a silicide.", "In all 26 whole reactions that were checked against tabulated enthalpies (of metal halides, carbonyls and RuO₄), all four methods put the way from the gaseous precursor to the film too far uphill, by a mean 1.6 to 1.9 eV a molecule (47% to 57% of the mean size). Their spread doesn't show this error, and how it's shared among the steps is unknown.", "A random 162 steps were searched again on PET-MAD alone, about three times as hard and from another seed. In rev-vdW-DF2 its top was over 0.1 eV lower (about 14% of a typical barrier) in 24, and that much higher in 11. Only 10 of the lower ones were converged saddles that lead to the products, and those were at most 0.5 eV lower.", "As a test of the program alone, VASP made r²SCAN+rVV10 single points on the same structures for 1099 steps of smaller fragments without spin. Its barriers differed from our DFT code's by a mean 0.004 eV (0.6% of their mean size), and by at most 0.03."], "outcome": "On the lowest proposed path DFT couldn't converge this step's saddle, so the barrier is only an estimate, which may be too high or too low. The top is no stationary point: DFT relaxed it with its reacting coordinates held where PET-MAD's path was highest, and with springs on any other bond within the adsorbate that was about to part. Its distances from the slab were held too, as a first relaxation slid away from that point or was otherwise unsound. ", "reaction_energy_eV": {"rev-vdW-DF2": -0.82, "r²SCAN+rVV10": -0.73, "optB88-vdW": -0.69, "RPBE": -0.94, "range": "0.25 eV, 31% of their mean size (0.13 eV without RPBE)", "signs": "agree"}, "in_rev-vdW-DF2": {"apart": {"MoBr4*": "Mo to 1 Mo and 2 Si; Br to 1 Si (×4)", "SiH3*": "Si to 1 Si", "MoBr3*": "Mo to 2 Mo and 5 Si; Br to 1 Si (×3)", "SiH3Br*": "no bond to the slab"}, "at_the_top": {"bonds_to_the_slab_Å": {"Mo1–Si(s)": [2.44, 2.46], "Mo1–Mo(s)": [2.94], "Br3–Si(s)": [2.4], "Br4–Si(s)": [2.39], "Br5–Si(s)": [2.53], "Si6–Mo(s)": [2.52], "Si6–Si(s)": [2.55, 2.92], "H9–Si(s)": [1.62]}, "own_bonds_Å": {"Mo1–Br2": 2.47, "Mo1–Br3": 2.71, "Mo1–Br5": 2.93, "Si6–H7": 1.5, "Si6–H8": 1.5, "Si6–H9": 1.77}, "bader_charge_e": -1.55, "bader_charges_e": {"Mo1": 0.81, "Br2": -0.44, "Br3": -0.52, "Br4": -0.55, "Br5": -0.52, "Si6": 1.62, "H7": -0.62, "H8": -0.63, "H9": -0.69}, "work_function_eV": {"clean": 4.58, "with_it": 5.14}, "d_band_centre_of_the_bonded_atoms_when_clean_eV": -0.28, "moment_of_the_cell_μB": 1.26, "largest_move_of_a_slab_atom_Å": 0.33, "wavenumbers_cm-1": "76i 19i 30 34 50 65 72 91 110 116 117 132 143 157 179 211 253 285 499 529 605 756 876 1069 1548 2096 2130", "structure_Å": "Mo1 0.00 0.00 1.53; Br2 1.27 0.39 3.61; Br3 -0.27 -2.58 2.31; Br4 -1.04 3.01 2.36; Br5 -2.83 -0.14 2.27; Si6 0.63 5.33 1.46; H7 -0.23 6.05 2.44; H8 1.57 4.40 2.15; H9 1.89 6.56 1.64; Mo(s) 0.29 -1.16 -1.15; Si(s) -0.61 1.24 -0.49; Si(s) 2.01 0.41 0.18; Si(s) -1.00 -2.90 0.05; Si(s) -1.32 3.65 0.07; Si(s) -4.01 0.26 0.07; Mo(s) 0.30 5.28 -1.04; Si(s) 2.29 6.70 0.08"}}, "notes": ["SiH3Br* is taken as it lands from the gas, with no full bond from its Si to the slab. A form with one may be much lower, and may be the one in which it lands on another face."], "run_times": ["a search for a fragment's poses with the learned potential PET-MAD (89 atoms): 1,270 s on 16 vCPUs (AMD EPYC).", "a search for a step's saddles with the learned potential PET-MAD (93 atoms): 1,886 s on 16 vCPUs (AMD EPYC).", "rev-vdW-DF2 search for a saddle and its ends in our DFT code, with the learned potential PET-MAD choosing the steps, 3 runs (93 atoms): 693 to 3,217 s each on 16 vCPUs (AMD EPYC).", "rev-vdW-DF2 relaxation of a slab in our DFT code (84 atoms): 23 s on 16 vCPUs (AMD EPYC).", "rev-vdW-DF2 single point on a slab in our DFT code, with a search for lower electronic states, 3 runs (84 to 93 atoms): 16 to 308 s each on 16 vCPUs (AMD EPYC).", "r²SCAN+rVV10 single point on a slab in our DFT code, with a search for lower electronic states, 2 runs (84 to 93 atoms): 92 to 373 s each on 16 vCPUs (AMD EPYC).", "optB88-vdW single point on a slab in our DFT code, with a search for lower electronic states, 2 runs (84 to 93 atoms): 29 to 213 s each on 16 vCPUs (AMD EPYC).", "RPBE single point on a slab in our DFT code, with a search for lower electronic states, 2 runs (84 to 93 atoms): 41 to 212 s each on 16 vCPUs (AMD EPYC).", "searches for saddles and their ends with a learned potential, and not DFT (93 atoms): 21 s on one shared H100.", "rev-vdW-DF2 relaxation of a held top in our DFT code, with the learned potential PET-MAD choosing the steps (93 atoms): 205 s on 16 vCPUs (AMD EPYC).", "rev-vdW-DF2 force constants of an adsorbate by finite differences in our DFT code, 2 runs (93 atoms): 693 to 746 s each on 16 vCPUs (AMD EPYC)."]}